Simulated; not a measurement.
{"formula": "Ag3AuIn3O8", "space_group": "P-1", "property": "magnetic ordering temperature, exchange couplings and magnons", "method": {"name": "r²SCAN fit to collinear orders' energies, with a classical Monte Carlo", "program": "The DFT code and UppASD 6.0.2", "known_error": "On insulators in our tests, it came within a quarter of the measured ordering temperature for 8 of 17, and was mostly too high."}, "notes": ["These values belong to the calculated collinear order, which may well not be the real one, and another order would have others.", "The couplings are from the energies of collinear orders, with the relaxed crystal held. 15 runs were made, in cells of up to 60 atoms. The k-meshes have 24 to 48 points.", "The model leaves out anisotropy, which can hold a collinear order against a small gain.", "The Curie–Weiss temperature is much rougher than an ordering temperature, and can have the wrong sign where couplings compete.", "A coupling's neighbours are the number of such pairs that an atom of its first site has, on average.", "With the same couplings, quantum spins S would have mean-field and Curie–Weiss temperatures (S + 1)/S times as large as these classical ones.", "The values leave out spin–orbit coupling.", "The remaining notes are on the crystal's structure and ground state.", "The gap of an oxide of Zn, Cd, In or tetravalent Sn in r²SCAN is often half the real one.", "r²SCAN can choose the wrong magnetic order, or give one to a crystal that really has none."], "caution": "Some of these results are doubtful; see the notes after them.", "structure": {"cell": {"a": 6.477, "b": 6.549, "c": 7.147, "alpha": 64.81, "beta": 67.85, "gamma": 60.78}, "sites": [["Ag", "1a", 0, 0, 0], ["Ag", "1c", 0, 0.5, 0], ["Ag", "1d", 0.5, 0, 0], ["Au", "1g", 0, 0.5, 0.5], ["In", "1b", 0, 0, 0.5], ["In", "1f", 0.5, 0, 0.5], ["In", "1h", 0.5, 0.5, 0.5], ["O", "2i", 0.1099, 0.6033, 0.6677], ["O", "2i", 0.1308, 0.0818, 0.681], ["O", "2i", 0.3518, 0.3939, 0.3475], ["O", "2i", 0.3733, 0.89, 0.3285]], "relaxed_in": "r²SCAN", "starting_structure": "a calculated one from the Alexandria database"}, "values": {"neel_temperature_K": null, "mean_field_temperature_K": null, "curie_weiss_temperature_K": -86, "model_keeps_the_order": false, "magnon_bandwidth_meV": null, "mean_spins_with_what_they_induce_μB": {"Au": 1.0}, "chief_couplings": [{"pair": "Au–Au", "distance_Å": 6.55, "neighbours": 2, "spins": "opposed", "J_meV": -5.75}, {"pair": "Au–Au", "distance_Å": 6.59, "neighbours": 2, "spins": "parallel", "J_meV": -2.22}, {"pair": "Au–Au", "distance_Å": 7.36, "neighbours": 2, "spins": "opposed", "J_meV": -3.12}]}, "ground_state": {"method": "r²SCAN", "program": "dft", "energy_above_hull_meV_per_atom": 113, "magnetic_order": "antiferromagnetic"}, "notes_on_the_results": {"notes": ["They are fitted to E = −Σ J e·e over pairs of unit vectors, so a positive J favours parallel spins. There are 6 couplings, out to 7.6 Å, which take in those of longer bonds. Of the couplings, 3 are too small to tell from none, and taken as none. The fit misses the energies by 0.23 meV per spin, where those energies span 22 meV per spin. So large a misfit could hide weak couplings that matter, so the results are rough. One of the orders lies 4.1 meV per spin below the calculated order.", "All of one atom's couplings add up to: Au +13.3 meV. In such a sum each counts as positive where it favours this order. In the model, parallel spins lie 18 meV per spin above this order, with the structure held.", "Cooled in UppASD, the model ends in another collinear order, 4.4 meV per spin below this order. That gain is 40.0% of the cooled state's energy. In that state the Au–Au pairs at 6.59 Å that are parallel in this order have a mean cosine of −1.00.", "In a classical Monte Carlo (UppASD) the cooled state orders at 59 K, against 86 K in mean field. Since that state isn't the collinear order that was calculated, neither of its temperatures is given as a value.", "The remaining notes are on the crystal's structure and ground state.", "The crystal's relaxation began in space group C2/m with 15 atoms in the primitive cell, and didn't keep that symmetry."]}, "run_times": {"this_property": ["r²SCAN single point, 15 runs (spin-polarised): from 18 s (60 atoms, 24 k-points) to 75 s (60 atoms, 3×3×3 k-mesh) on 16 vCPUs (AMD EPYC), summing to 12 min.", "UppASD, classical Heisenberg Monte Carlo temperature scan with the model's ground state (2 spins and 6 couplings per cell, supercells of some thousands of spins): 34 s on 16 vCPUs (AMD EPYC).", "Together these used 3.2 vCPU-hours."]}}